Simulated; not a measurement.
{"formula": "TiAu2", "space_group": "I4/mmm", "property": "plasma frequency and Fermi velocity", "method": {"name": "r²SCAN", "program": "The DFT code and BoltzTraP2 26.3.1", "known_error": "In our tests on 28 metals, its plasma frequencies missed the measured ones by 13% in the median and were mostly too high, most of all in the magnets Fe and FeSn, at 1.7 and 2.6 times the measured."}, "notes": ["BoltzTraP2 interpolated the bands from 480 irreducible k-points. The sums over the Fermi surface are at 300 K, without spin–orbit coupling. The plasma frequency is Drude's, unscreened. All electrons are taken to have one mean free path λ, which isn't calculated. Correlations that make electrons heavier are left out.", "These are the figures of the magnetic order that is given, and can change much with that order.", "The remaining notes are on the crystal's structure and ground state.", "r²SCAN can give a metal moments that are too large, or that the real one lacks, and can choose the wrong order."], "values": {"plasma_frequency_eV": 2.14, "rms_fermi_velocity_1e5_m_per_s": 2.67, "resistivity_times_mean_free_path_1e-16_ohm_m2": 30.3, "lowest_plasma_frequency_eV": 1.25, "highest_plasma_frequency_eV": 2.46, "resistivity_times_mean_free_path_along_best_axis_1e-16_ohm_m2": 22.6, "resistivity_times_mean_free_path_along_worst_axis_1e-16_ohm_m2": 94.5}, "structure": {"cell": {"a": 3.434, "c": 8.585}, "sites": [["Ti", "2a", 0, 0, 0], ["Au", "4e", 0, 0, 0.3356]], "relaxed_in": "r²SCAN", "starting_structure": "a calculated one from the Materials Project"}, "ground_state": {"method": "r²SCAN", "program": "dft", "energy_above_hull_meV_per_atom": 0, "magnetic_order": "antiferromagnetic"}, "notes_on_the_results": {"notes": ["The plasma frequency is 2.46 eV in the ab plane and 1.25 along c, with a root mean square of 2.14.", "The resistivity times λ is 22.6 × 10⁻¹⁶ Ω m² in the ab plane and 94.5 along c, with a harmonic mean of 30.3."]}, "run_times": {"this_property": ["r²SCAN single point with band energies, 5 runs (6 atoms, 2,000 k-points, spin-polarised): from 31 s (bands at 84 k-points) to 66 s (bands at 320 k-points) on 16 vCPUs, summing to 3.6 min.", "BoltzTraP2, band interpolation and Boltzmann transport, 3 runs (6 atoms, 8 bands): from 5 s (84 irreducible k-points) to 5 s (480 irreducible k-points) on 4 vCPUs (AMD EPYC), summing to 15 s.", "Together these used 59 vCPU-minutes."]}}